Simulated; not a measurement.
{"formula": "BaZn9Al2", "space_group": "I4_1/amd", "property": "electric field gradients and quadrupole couplings", "method": {"name": "r²SCAN", "program": "dft", "known_error": "In our tests on 74 crystals, 83 quadrupole couplings of various elements lay typically 10% from the measured ones, and within 25% four times in five, though small ones can be far off."}, "notes": ["The gradients are for atoms at rest. Vzz is the tensor's principal value of largest size. A coupling is the size of eQVzz/h, for the isotope's tabulated quadrupole moment Q (Stone, IAEA, INDC(NDS)-0833, 2021). A site's number counts its element's sites in the structure's order."], "caution": "Some of these results are doubtful; see the notes after them.", "values": {"sites": {"Ba": {"Vzz_1e21_V_per_m2": 0.78, "asymmetry": 0.0, "isotope": "137Ba", "quadrupole_coupling_size_MHz": 4.47, "highest_NQR_line_MHz": 2.24}, "Zn1": {"Vzz_1e21_V_per_m2": -0.43, "asymmetry": 0.0, "isotope": "67Zn", "quadrupole_coupling_size_MHz": 1.27, "highest_NQR_line_MHz": 0.381}, "Zn2": {"Vzz_1e21_V_per_m2": -2.1, "asymmetry": 0.59, "isotope": "67Zn", "quadrupole_coupling_size_MHz": 6.19, "highest_NQR_line_MHz": 1.75}, "Al": {"Vzz_1e21_V_per_m2": 1.47, "asymmetry": 0.74, "Vzz_axis": "at 76° to its shortest bond (to Zn)", "isotope": "27Al", "quadrupole_coupling_size_MHz": 5.22, "highest_NQR_line_MHz": 1.44}}}, "structure": {"origin_choice": 2, "cell": {"a": 10.697, "c": 7.128}, "sites": [["Ba", "4a", 0, 0.75, 0.125], ["Zn", "4b", 0, 0.25, 0.375], ["Zn", "32i", 0.1239, 0.0431, 0.1804], ["Al", "8d", 0, 0, 0.5]], "relaxed_in": "r²SCAN", "starting_structure": "a calculated one from the Alexandria database"}, "ground_state": {"method": "r²SCAN", "program": "dft", "energy_above_hull_meV_per_atom": 44, "magnetic_order": "none"}, "notes_on_the_results": {"notes": ["By Löwdin's projections, Al's p orbital along the axis of Vzz holds 1.11 electrons, and the two across it 1.17 each on average. These counts move charge from anions to cations, so they compare only between sites with like neighbours, and to about 0.03 electron. In our tests an imbalance of under 0.2 electron followed the gradient poorly.", "At Ba, Zn1 and Zn2, a coarser mesh of k-points may change the gradient by up to a quarter, or by 0.04 × 10²¹ V/m² where it is small."]}, "run_times": {"this_property": ["r²SCAN single point with electric field gradients, 2 runs (24 atoms): 13 s (256 k-points) and 36 s (500 k-points) on 16 vCPUs.", "r²SCAN single point (24 atoms, 256 k-points): 47 s on 16 vCPUs (Intel Xeon).", "Together these used 26 vCPU-minutes."]}}